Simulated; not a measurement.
{"formula": "La2RuAgC", "space_group": "P4/mmm", "property": "optical response and colour of a metal", "method": {"name": "r²SCAN", "program": "dft", "known_error": "In our tests on 21 metals, its reflectance near 633 nm missed the measured one by 4 percentage points in the median, but by 19 to 28 in copper, TiN and AuAl₂, and in an earlier test by 38 in VN."}, "notes": ["The spectrum is that of independent particles, without local fields or spin–orbit coupling. The free electrons' damping isn't calculated, but taken as 0.1 eV. The transitions between bands are smeared by 0.1 eV, and their lifetimes, which would smooth peaks and dips, are left out.", "A reflectance is a flat surface's at normal incidence, and the colour is that of its mirror reflection in daylight. They and ε are means over polarisations. The film is free-standing and has that mean ε, and the sunlight is AM1.5G. The sphere is far smaller than the wavelength, and a value for a range is a mean over photon energy.", "r²SCAN puts the filled d bands of Ag too high, so any transitions from them begin too low, in a true metal by some tenths of an eV. r²SCAN misplaces the f levels of La, so the transitions from or to them are unreliable.", "The lowest plasmon is taken as the first energy at which ε₁ rises through zero with an ε₂ under 2, or under 5 if that zero is sharp. The strongest peak of energy loss can lie far higher."], "structure": {"cell": {"a": 5.359, "c": 3.899}, "sites": [["La", "2e", 0, 0.5, 0.5], ["Ru", "1a", 0, 0, 0], ["Ag", "1c", 0.5, 0.5, 0], ["C", "1b", 0, 0, 0.5]], "relaxed_in": "r²SCAN", "starting_structure": "a calculated one from the Alexandria database"}, "values": {"unscreened_plasma_energy_of_free_electrons_eV": 4.27, "least_unscreened_plasma_energy_over_polarisations_eV": 3.65, "polarisation_of_plasmon_and_onset": "along c", "lowest_plasmon_eV": 7.91, "interband_onset_eV": null, "reflectance_percent": {"450 nm": 43, "550 nm": 55, "633 nm": 60, "650 nm": 58}, "permittivity_at_633_nm": {"ε1": -5.8, "ε2": 20}, "interband_ε2": {"0.5 eV": 16, "0.75 eV": 14, "1 eV": 23, "1.25 eV": 26, "1.5 eV": 22, "2 eV": 18, "3 eV": 8.0, "5 eV": 6.9}, "plasmonic_quality_−ε1/ε2_at_633_nm": 0.29, "colour_CIELAB": {"L*": 79, "a*": 0, "b*": 12, "C*": 12}, "sunlight_absorbed_by_an_opaque_piece_percent": 46, "daylight_through_a_10_nm_film_percent": 33, "width_of_hyperbolic_range_eV": 0.0, "absorption_of_a_small_sphere_in_water_um2_per_um3": {"400 to 700 nm": 23, "700 to 1350 nm": 5.7}, "mean_interband_ε2_from_800_to_2500_nm": 20}, "ground_state": {"method": "r²SCAN", "program": "dft", "energy_above_hull_meV_per_atom": 9, "magnetic_order": "none"}, "notes_on_the_results": {"notes": ["The free electrons' plasma energy is 4.27 eV (3.7 across c and 5.3 along c). The plasmon is given for light polarised along c, where the crystal conducts best. That polarisation's ε₁ first rises through zero at 3.08 eV, but with an ε₂ of 7.9 that is too damped to count as a plasmon. The lowest zero that is sharp, or has little loss, is the plasmon at 7.91 eV. By axis, the lowest plasmons are: none under 8 eV (a zero at 0.77 eV is too damped) across c and 7.91 eV (a zero at 3.08 eV is too damped) along c.", "Up to 8 eV, the mean ε₂ of the transitions between bands has local peaks of 26 at 1.2 eV and 7.5 at 6.0 eV. For light polarised along c, the ε₂ of the transitions between bands is already over 1 at 0.3 eV, the lowest energy that is looked at, so no onset is given. A clear window, in which it stays under 1 just above the plasmon, is looked for only where the plasmon lies under 5 eV.", "At 633 nm, depending on the polarisation, it reflects 56% across c and 66% along c, a contrast of 10 points.", "The absorption of a small sphere of it in water has no strong, clear peak between 0.5 and 5 eV, but rises to 57 μm² per μm³ by 5 eV. The sphere's plasmon needs ε₁ near −3.5 and a small ε₂.", "From 0.78 eV to 1.88 eV, ε₁ is negative for one polarisation and positive for another, and that is the widest of several such stretches. But to count as hyperbolic it has to be larger in size than ε₂ in both, and no such range is 0.05 eV wide. Within that stretch it comes nearest at 0.82 eV, where ε is 4.1 + 15i across c and −7.9 + 30i along c."]}, "run_times": {"this_property": ["r²SCAN single point with independent-particle optics (5 atoms, 504 k-points, 62 empty bands, k·p interpolation between the k-points): 19 min on 4 vCPUs (AMD EPYC)."]}}